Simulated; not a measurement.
{"formula": "FeAsS", "space_group": "P2_1/c", "property": "relaxed structure and formation energy", "method": {"name": "r²SCAN", "program": "dft", "known_error": "On compounds other than oxides and halides in our tests, it missed measured formation enthalpies by 0.06 eV per atom and volumes by 1.6% on average. Its competing phases and elements may have used any of our builds. Put on one zero, their energies agreed within 0.13 meV per atom in nine of ten, but about one magnetic run in fifty ended in another state."}, "notes": ["A learned potential took the relaxation's first steps, and DFT finished it. No distortion of lower symmetry was looked for, except any that an order of spins or orbitals brings, so the crystal may be unstable against one.", "The hull is built from a list of measured and predicted phases of these elements, in the same method. Most of those were relaxed by a learned potential and then loosely by DFT, which in a few left the potential's cell as it was.", "In our tests the cohesive energies of 22 transition metals missed by 0.4 eV per atom on average, and a compound carries its elements' errors in proportion."], "values": {"formation_energy_eV_per_atom": -0.362, "energy_above_hull_meV_per_atom": 5, "cohesive_energy_eV_per_atom": 3.86, "band_gap_eV": 0.83, "gap_is_direct": false, "least_direct_gap_eV": 1.0, "density_g_per_cm3": 6.34, "volume_Å3_per_atom": 14.22, "magnetic_order": "none", "dimensions_of_bonding": 3, "is_polar": false, "nearest_neighbours_Å": {"Fe–S": 2.17, "As–S": 2.37}, "neighbours": {"Fe": "3 S (1 at 2.17, 1 at 2.19 and 1 at 2.21 Å), 3 As (1 at 2.37, 1 at 2.39 and 1 at 2.40 Å) and 1 Fe at 2.67 Å [FeS₃As₃ octahedron, angles 77 to 105°]", "As": "1 S at 2.37 Å and 3 Fe (1 at 2.37, 1 at 2.39 and 1 at 2.40 Å)", "S": "3 Fe (1 at 2.17, 1 at 2.19 and 1 at 2.21 Å) and 1 As at 2.37 Å"}, "lowest_mixture_of_other_formulas": [{"formula": "FeS", "space_group": "P4/nmm", "share_of_atoms": 0.667, "formation_energy_eV_per_atom": -0.55, "structure_is_from": "the Materials Project"}, {"formula": "As", "share_of_atoms": 0.333}], "energy_above_that_mixture_meV_per_atom": 5}, "measured": ["Measured at an unlisted temperature: a = 5.761 Å, b = 5.684 Å, c = 5.767 Å and β = 111.72° (Bindi et al., The Canadian Mineralogist, 2012; COD 9016639). The relaxed volume is 2.7% smaller. In the measured cell, the relaxed fractional coordinates put every atom within 0.03 Å of its measured place.", "Measured: band gap 0.78 eV.", "Measured: density 6.15 g/cm³ (arsenopyrite type, 298 K, X-ray density).", "Measured: density 6.07 g/cm³ (arsenopyrite).", "Measured: density 6.07 g/cm³ (arsenopyrite, natural mineral).", "Measured: volume 14.62 Å³/atom (diffraction)."], "structure": {"cell": {"a": 5.697, "b": 5.643, "c": 5.714, "beta": 111.72}, "sites": [["Fe", "4e", 0.2126, 0.0087, 0.2038], ["As", "4e", 0.3527, 0.6304, 0.1288], ["S", "4e", 0.1523, 0.1304, 0.8225]], "relaxed_in": "r²SCAN", "before_relaxation": {"source": "a measured one from the Crystallography Open Database", "space_group": "P2_1/c", "cell": {"a": 5.761, "b": 5.684, "c": 5.767, "beta": 111.72}, "sites": [["Fe", "4e", 0.2165, 0.0064, 0.2057], ["As", "4e", 0.3525, 0.6305, 0.1306], ["S", "4e", 0.1551, 0.1311, 0.8211]]}}, "notes_on_the_results": {"notes": ["Through its 3 S, Fe shares an edge with 1 Fe, and corners with 4 Fe (Fe–S–Fe 124 to 128°). That count leaves out As.", "The formation energy is relative to ferromagnetic bcc Fe, black As (not its usual form) and orthorhombic S₈.", "Another structure of this formula, one built by analogy in space group Pmn2_1, lies 12 meV per atom above the crystal.", "The relaxed crystal is itself among the listed phases, one from the Materials Project, and the Materials Project or the COD lists a sample in its space group.", "No moments survive from a start with parallel spins.", "The band gap is indirect, from the zone-boundary point k = (0, 0.5, 0.5) to Γ. The least direct gap lies at Γ. Here k is in the reciprocal axes of the conventional cell.", "At its size, the gap in r²SCAN is typically 20 to 40% too narrow, by our tests, and can be under half the real one."]}, "run_times": {"relaxation_and_ground_state": ["r²SCAN single point, 3 runs (12 atoms): from 14 s (48 k-points, spin-polarised) to 28 s (252 k-points) on 4 vCPUs, summing to 61 s.", "r²SCAN relaxation (12 atoms, 5×5×5 k-mesh, 7 steps): 10 s on 16 vCPUs (AMD EPYC).", "r²SCAN single point with band energies (12 atoms, 150 k-points, bands at 235 k-points): 15 s on 16 vCPUs (AMD EPYC).", "r²SCAN single point with band energies, 2 runs (12 atoms, 150 k-points): 12 s (bands at 11 k-points) and 15 s (bands at 51 k-points) on 4 vCPUs (AMD EPYC).", "Together these used 13 vCPU-minutes."]}}